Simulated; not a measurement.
{"film": "amorphous In–Ga oxide (In:Ga = 1:1)", "defect": "an oxygen vacancy", "method": "Plane-wave PAW DFT in VASP 6.6.1, with the potentials In_d, Ga_d_GW, Zn, O and H, at 450 eV, in a periodic amorphous cell of about 72 metal atoms, made self-consistent at the one k-point (¼, ¼, ¼). Each run begins with a rough one in PBEsol, which in a charged cell gives a BRMIX warning, as it starts from neutral atoms. Every run is a single point at a structure that r²SCAN relaxed in our DFT code, in a cell that a learned potential had quenched. A defect's structure is a minimum from a search about one site. It needn't be the lowest there, nor its charge the stable one. The cell has one defect for about 100 O, and a uniform background cancels any charge. Its O are matched to the perfect film's by the least movement, which also names any vacant site, and a distance from the defect is from the nearest of that site and its H. r²SCAN and LAK are meta-GGAs, and HSE06 is a screened hybrid. A shift is a core electron's binding energy, as XPS sees it, less its element's mean in the perfect cell. An initial-state shift has no hole, and is that of the depth of r²SCAN's 1s level, for the metals too. A shift with the hole comes from the cost in total energy of taking an electron from one atom's O 1s, In 3d, Ga 2p or Zn 2p shell and out of the cell, while the valence electrons relax, without spin, and the atoms and the other core electrons are held. That cost less the 1s level's depth is set against its mean over eight O, or two atoms of that metal, drawn at random from the perfect cell, and the difference is added to the initial-state shift. A defect's cell is aligned with the perfect one on the levels of the half of the atoms that lie furthest from the defect. The atoms described are any hydroxyl's O, the nearest metal to any H on metal and, where electrons are trapped, the nearby metal or pair of metals whose spheres gain most s electrons in r²SCAN. Beside an H, those must also match the metals that hold the electrons in our DFT code. If that leaves no O or no metal, the most changed one is added, which is that within 4 Å whose 1s level the defect moves most, up or down. In, Ga and Zn count as bonded to O within 2.65, 2.35 and 2.5 Å, and to H within 2.45, 2.2 and 2.25, and H to O within 1.3.", "film's_making": "The film is modelled by 8 cubic, periodic and stoichiometric cells of 180 atoms, with no surface and no hydrogen of their own. A learned potential cooled each from a melt, at 10 K/ps from 1,900 to 700 K, at no pressure. r²SCAN relaxed the cells to zero pressure, though a cube keeps a shear stress of about 1 GPa, and aged them: it put a vacancy (neutral, and +2) or a proton at each O, or a hydride beside each metal atom, relaxed, undid that and relaxed again, and kept any form that was over 0.04 eV lower with no O–O or metal–metal bond. A wider search can still find lower ones. A sputtered or ALD film isn't made so, and its structure may differ.", "known_errors": "An initial-state shift can have the wrong sign beside a defect: in our first 450 or so defects, r²SCAN's hole added 0.4 to 1.0 eV at a hydroxyl, and took 0.3 to 1.0 eV from a metal with trapped electrons, 0.2 ± 0.1 from a hydride's metal and 0.1 ± 0.2 from an O beside a vacancy. Beside a charged defect that was alone, with no free carriers, the shifts would be roughly 0.2 eV higher for each positive charge and lower for each negative one, which can be 100% of them, and that isn't added. The few drawn atoms leave the zero of the shifts with a hole unsure by about 0.04 eV, or 8% of a shift of 0.5 eV. In five defects' cells, a cutoff of 600 eV or four k-points moved r²SCAN's shifts by at most 0.01 eV, or 2% of their mean size. Between gases, such shifts were within about 5% of those of PySCF with all electrons, though each metal had only two or three gases. No larger cell was tried, and no second code has repeated a film.", "lab_check": "Against hydroxyls' measured O 1s shifts in eight crystalline hydroxides and oxyhydroxides, r²SCAN's were 14% (0.16 eV) off on average, mostly too small, which passes our bar of 25%. LAK's and HSE06's were 12% off. In amorphous InGaZnO₄, ZnGa₂O₄ and ZnAl₂O₄, seven separations of O 1s from a metal's line, less the same in that metal's own oxide, were 92% (0.23 eV) off in r²SCAN, which misses that bar, though the sources themselves scatter by 0.1 to 0.3 eV. The shifts of metal–metal bonds in GaSe and InSe had the right sign and were 33% too small, but are too few for a test. No shift at a vacancy or a hydride was checked.", "series": "XPS shifts: oxygen vacancies in amorphous In–Ga oxide (In:Ga = 1:1)", "cell": {"name": "cell 3, site 88", "atoms_with_no_defect": "In36 Ga36 O108", "side_Å": 13.2, "film's_density_g/cm³": 6.02}, "charge": "0", "metals_about_the_vacant_site_in_the_perfect_film": "In4", "atoms_within_4_Å_of_the_defect_or_described_below,_by_their_numbers_in_this_cell,_xyz_in_Å": "the vacant site: 0.00 0.00 0.00; In 8: 0.37 1.68 -0.29; In 2: 0.89 -0.29 1.83; O 137: -2.05 1.06 -0.72; In 30: -2.30 -0.93 -0.04; In 14: 0.49 -1.27 -2.16; O 73: 2.12 -0.04 -1.57; O 93: -1.27 -2.03 -1.59; O 163: -0.40 1.27 2.76; O 75: -0.46 0.47 -3.01; O 127: 2.74 -1.20 1.11; O 162: 2.55 2.23 0.50; O 72: 0.25 3.00 -1.82; O 175: -2.13 -2.48 1.31; O 149: -0.08 3.45 0.87; O 89: 1.81 -2.79 -1.33; O 172: -3.33 0.29 1.51; O 178: -0.45 -1.28 3.44; Ga 57: 3.38 -1.40 -0.87; O 106: 1.04 -3.33 1.54; In 5: -2.52 1.11 -2.75; In 34: -2.08 0.23 3.30", "about_this_form": ["In r²SCAN this form's highest filled level lies 0.3 to 0.7 eV under the conduction edge. ", "The film doesn't go back once this defect is undone, so its changes include a lasting rearrangement."], "atoms": [{"line": "O 1s of atom 178", "is": "the most changed O within 4 Å", "neighbours_(and_how_many_O_each_metal_has)": "In at 2.16 Å (6 O), In at 2.16 Å (6 O), In at 2.22 Å (5 O), In at 2.32 Å (4 O)", "from_the_defect_Å": 3.7, "in_the_perfect_film": "In at 2.09 Å (6 O), In at 2.10 Å (6 O), In at 2.13 Å (5 O)", "moved_from_there_Å": 0.28, "initial-state_shift_in_r²SCAN_eV": 0.16, "of_which_the_change_from_the_perfect_film_eV": 0.41, "shift_with_the_hole_eV": {"r²SCAN": -0.25, "LAK": -0.27, "HSE06": -0.26}}, {"line": "In 3d of atom 2", "is": "a metal with a share of the trapped electrons", "neighbours": "O at 2.16, 2.18, 2.23 and 2.32 Å; nearest metal In at 2.94 Å", "from_the_defect_Å": 2.05, "in_the_perfect_film": "O at 2.10, 2.12, 2.13, 2.14 and 2.29 Å; nearest metal In at 3.38 Å", "moved_from_there_Å": 0.74, "s_electrons_gained_in_r²SCAN": 0.11, "initial-state_shift_in_r²SCAN_eV": 0.24, "of_which_the_change_from_the_perfect_film_eV": 0.2, "shift_with_the_hole_eV": {"r²SCAN": -0.45, "LAK": -0.47, "HSE06": -0.48}}, {"line": "In 3d of atom 8", "is": "a metal with a share of the trapped electrons", "neighbours": "O at 2.02, 2.16, 2.38 and 2.53 Å; nearest metal In at 2.94 Å", "from_the_defect_Å": 1.75, "in_the_perfect_film": "O at 2.05, 2.15, 2.17, 2.18 and 2.19 Å; nearest metal Ga at 3.01 Å", "moved_from_there_Å": 1.05, "s_electrons_gained_in_r²SCAN": 0.1, "initial-state_shift_in_r²SCAN_eV": 0.03, "of_which_the_change_from_the_perfect_film_eV": 0.09, "shift_with_the_hole_eV": {"r²SCAN": -0.7, "LAK": -0.71, "HSE06": -0.76}}], "other_atoms_within_4_Å": {"columns": "the atom (and its neighbours), its distance from the defect in Å, its initial-state shift in r²SCAN, and the change in that from the perfect film, in eV", "rows": ["O 137 (In4) 2.42 0.01 -0.01", "In 30 (5 O, was 6 O) 2.49 -0.25 -0.06", "In 14 (5 O, was 6 O) 2.55 -0.29 0.03", "O 73 (In2Ga, was In2Ga2) 2.64 0.06 0.13", "O 93 (In3) 2.88 -0.27 0.10", "O 163 (In2Ga) 3.07 -0.68 -0.30", "O 75 (In3Ga, was In4Ga) 3.08 -0.57 -0.25", "O 127 (In3Ga) 3.19 -0.15 0.01", "O 162 (InGa2) 3.42 0.05 -0.34", "O 72 (InGa, was In2Ga) 3.52 -1.13 -0.32", "O 175 (In2Ga) 3.52 -0.31 0.10", "O 149 (InGa2) 3.56 -0.23 -0.28", "O 89 (In3Ga) 3.58 0.16 0.05", "O 172 (In4) 3.67 0.18 -0.06", "Ga 57 (6 O) 3.76 -0.09 0.07", "O 106 (In2Ga) 3.81 -0.29 0.00", "In 5 (5 O, was 6 O) 3.89 0.07 -0.30", "In 34 (5 O) 3.91 -0.04 0.10"]}, "initial-state_shifts_in_r²SCAN_of_the_cell's_107_O": {"mean_change_from_the_perfect_film_of_the_14_within_4_Å_eV": -0.05, "greatest_eV": {"here": 0.78, "at_the_same_sites_in_the_perfect_film": 0.81}, "number_over_+0.8_eV": {"here": 0, "at_the_same_sites_in_the_perfect_film": 1}}, "mean_seconds_for_one_hole_on_16_vCPUs,_with_the_last_two_starting_from_r²SCAN's_orbitals": {"the start in PBEsol": 260, "r²SCAN": 441, "LAK": 572, "HSE06": 3105}, "run_times": ["r²SCAN ground state, with core levels and field gradients, in VASP, 2 runs (179 to 180 atoms): 501 to 591 s each on 16 vCPUs (Intel Xeon).", "single points with a core hole in r²SCAN, then LAK, then HSE06, in VASP, 3 runs (179 atoms): 3,691 to 5,467 s each on 16 vCPUs (AMD EPYC, Intel Xeon).", "LAK ground state, with core levels and field gradients, in VASP (179 atoms): 1,110 s on 16 vCPUs (AMD EPYC).", "HSE06 ground state, with core levels and field gradients, in VASP (179 atoms): 3,050 s on 16 vCPUs (Intel Xeon)."]}